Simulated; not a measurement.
{"series": "Binding of Cl⁻, to give Ni(II) with n × chloride, at a net charge of +2 − n", "what_changes": "the number of ligands, n", "about": "These values are gathered from the members' own records, and the series may have further members that aren't given here. A pair of members is compared in the methods that have both. The methods disagree on it if two put it in opposite orders, each by more than any stated margin, and it's otherwise too close to tell if one is within that margin. Signs are counted likewise. A percentage is null where the mean size is within the margin. Agreement between methods doesn't show that they're right.", "quantities": [{"quantity": "log₁₀ K of binding, with 12 outer waters", "methods_and_checks": ["Single points in def2-TZVPD and SMD water, with any CCSD(T) in a local approximation (DLPNO) and near its basis limit, on B3LYP-D4's structures and vibrations of the lowest forms that a learned potential proposed, at 25 °C. Any CCSD(T) has ωB97M-V's outer waters. All methods share their arrangements, which scatter by about 6 kJ/mol a solute, so small differences between members may be chance. Against 553 binding constants that were measured, or follow from measured constants, ωB97M-V's values with 12 outer waters were 2.5 powers of ten off on average (50% of their mean size), with a mean error of +1.8. The other methods' average misses were: PBE0-D3(BJ) 3.3, r²SCAN-D4 2.9, CCSD(T) 2.5 (on 131). Between like-charged cases that differ only in the ion or the ligand, the 2741 changes were off by 67% of their measured mean size, and 92% of the 1754 of a power of ten or more had the right sign. Within one oxidation state, the 2708 changes were off by 67% of their measured mean size, and 92% of the 1736 of a power of ten or more had the right sign. The check of ωB97M-V, whose marks were 2 powers of ten, 50% and 85%, was missed."], "members": [{"member": "n = 1", "note": "[Ni(H₂O)₆]²⁺ + Cl⁻ ⇌ [NiCl(H₂O)₅]⁺ + H₂O.", "ωB97M-V": 0.4, "PBE0-D3(BJ)": 0.1, "r²SCAN-D4": -0.2}, {"member": "n = 2", "note": "[NiCl(H₂O)₅]⁺ + Cl⁻ ⇌ [NiCl₂(H₂O)₄] + H₂O.", "ωB97M-V": -1.7, "PBE0-D3(BJ)": -0.6, "r²SCAN-D4": -1.0}, {"member": "n = 3", "note": "[NiCl₂(H₂O)₄] + Cl⁻ ⇌ [NiCl₃(H₂O)₃]⁻ + H₂O.", "ωB97M-V": -2.9, "PBE0-D3(BJ)": -3.6, "r²SCAN-D4": -3.4}, {"member": "n = 4", "note": "[NiCl₃(H₂O)₃]⁻ + Cl⁻ ⇌ [NiCl₄(H₂O)₂]²⁻ + H₂O. Its record lists a doubt.", "ωB97M-V": -2.3, "PBE0-D3(BJ)": -3.1, "r²SCAN-D4": -3.2}], "agreement": {"margin": 0.5, "all methods": {"on_each_member's_sign": {"agree": 3, "disagree": 0, "too_close_to_tell": 1}, "on_each_pair's_order": {"agree": 5, "disagree": 0, "too_close_to_tell": 1}}, "PBE0-D3(BJ) against ωB97M-V": {"on_each_member's_sign": {"agree": 3, "disagree": 0, "too_close_to_tell": 1}, "on_each_pair's_order": {"agree": 5, "disagree": 0, "too_close_to_tell": 1}, "mean_difference": -0.175, "mean_absolute_difference_as_percent_of_the_mean_size": 39.7, "mean_absolute_difference_in_changes_between_members_as_percent_of_their_mean_size": 58.1}, "r²SCAN-D4 against ωB97M-V": {"on_each_member's_sign": {"agree": 3, "disagree": 0, "too_close_to_tell": 1}, "on_each_pair's_order": {"agree": 5, "disagree": 0, "too_close_to_tell": 1}, "mean_difference": -0.325, "mean_absolute_difference_as_percent_of_the_mean_size": 37.0, "mean_absolute_difference_in_changes_between_members_as_percent_of_their_mean_size": 46.7}}}, {"quantity": "log₁₀ K of binding, with no outer waters", "methods_and_checks": ["Single points in def2-TZVPD and SMD water, with any CCSD(T) in a local approximation (DLPNO) and near its basis limit, on B3LYP-D4's structures and vibrations of the lowest forms that a learned potential proposed, at 25 °C. Each species' form was chosen by ωB97M-V, allowing for outer waters, and so needn't be its lowest without them, or in another method. Against 553 binding constants that were measured, or follow from measured constants, ωB97M-V's values with no outer waters were 9.3 powers of ten off on average (185% of their mean size), with a mean error of +9.3. The other methods' average misses were: PBE0-D3(BJ) 10.0, r²SCAN-D4 10.1, LC-ωPBE-D3(BJ) 10.4, CCSD(T) 9.1 (on 188). Between like-charged cases that differ only in the ion or the ligand, the 2741 changes were off by 121% of their measured mean size, and 93% of the 1754 of a power of ten or more had the right sign. Within one oxidation state, the 2708 changes were off by 120% of their measured mean size, and 93% of the 1736 of a power of ten or more had the right sign. The check of ωB97M-V, whose marks were 2 powers of ten, 50% and 85%, was missed."], "members": [{"member": "n = 1", "note": "[Ni(H₂O)₆]²⁺ + Cl⁻ ⇌ [NiCl(H₂O)₅]⁺ + H₂O.", "ωB97M-V": 8.8, "PBE0-D3(BJ)": 9.4, "r²SCAN-D4": 9.6, "LC-ωPBE-D3(BJ)": 9.5}, {"member": "n = 2", "note": "[NiCl(H₂O)₅]⁺ + Cl⁻ ⇌ [NiCl₂(H₂O)₄] + H₂O.", "ωB97M-V": 5.3, "PBE0-D3(BJ)": 5.8, "r²SCAN-D4": 6.1, "LC-ωPBE-D3(BJ)": 5.8}, {"member": "n = 3", "note": "[NiCl₂(H₂O)₄] + Cl⁻ ⇌ [NiCl₃(H₂O)₃]⁻ + H₂O.", "ωB97M-V": 3.2, "PBE0-D3(BJ)": 3.7, "r²SCAN-D4": 3.6, "LC-ωPBE-D3(BJ)": 3.5}, {"member": "n = 4", "note": "[NiCl₃(H₂O)₃]⁻ + Cl⁻ ⇌ [NiCl₄(H₂O)₂]²⁻ + H₂O. Its record lists a doubt.", "ωB97M-V": -0.9, "PBE0-D3(BJ)": -0.6, "r²SCAN-D4": -0.7, "LC-ωPBE-D3(BJ)": -0.8}], "agreement": {"margin": 0.5, "all methods": {"on_each_member's_sign": {"agree": 4, "disagree": 0}, "on_each_pair's_order": {"agree": 6, "disagree": 0}}, "PBE0-D3(BJ) against ωB97M-V": {"on_each_member's_sign": {"agree": 4, "disagree": 0}, "on_each_pair's_order": {"agree": 6, "disagree": 0}, "mean_difference": 0.475, "mean_absolute_difference_as_percent_of_the_mean_size": 10.4, "mean_absolute_difference_in_changes_between_members_as_percent_of_their_mean_size": 2.9}, "r²SCAN-D4 against ωB97M-V": {"on_each_member's_sign": {"agree": 4, "disagree": 0}, "on_each_pair's_order": {"agree": 6, "disagree": 0}, "mean_difference": 0.55, "mean_absolute_difference_as_percent_of_the_mean_size": 12.1, "mean_absolute_difference_in_changes_between_members_as_percent_of_their_mean_size": 7.1}, "LC-ωPBE-D3(BJ) against ωB97M-V": {"on_each_member's_sign": {"agree": 4, "disagree": 0}, "on_each_pair's_order": {"agree": 6, "disagree": 0}, "mean_difference": 0.4, "mean_absolute_difference_as_percent_of_the_mean_size": 8.8, "mean_absolute_difference_in_changes_between_members_as_percent_of_their_mean_size": 6.4}}}, {"quantity": "the product's shortest bond from the centre to that ligand, in Å", "methods_and_checks": ["B3LYP-D4 in C-PCM water, with no outer waters. Each species' form was chosen by ωB97M-V, allowing for outer waters, and so needn't be its lowest without them, or in another method."], "members": [{"member": "n = 1", "note": "In [NiCl(H₂O)₅]⁺.", "B3LYP-D4": 2.362}, {"member": "n = 2", "note": "In [NiCl₂(H₂O)₄].", "B3LYP-D4": 2.387}, {"member": "n = 3", "note": "In [NiCl₃(H₂O)₃]⁻.", "B3LYP-D4": 2.409}, {"member": "n = 4", "note": "In [NiCl₄(H₂O)₂]²⁻.", "B3LYP-D4": 2.407}]}]}